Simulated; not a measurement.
{"formula": "Mg2Ag3In", "space_group": "Cmmm", "property": "optical response and colour of a metal", "method": {"name": "r²SCAN", "program": "dft", "known_error": "In our tests on 21 metals, its reflectance near 633 nm missed the measured one by 4 percentage points in the median, but by 19 to 28 in copper, TiN and AuAl₂, and in an earlier test by 38 in VN."}, "notes": ["The spectrum is that of independent particles, without local fields or spin–orbit coupling. The free electrons' damping isn't calculated, but taken as 0.1 eV. The transitions between bands are smeared by 0.1 eV, and their lifetimes, which would smooth peaks and dips, are left out.", "A reflectance is a flat surface's at normal incidence, and the colour is that of its mirror reflection in daylight. They and ε are means over polarisations. The film is free-standing and has that mean ε, and the sunlight is AM1.5G. The sphere is far smaller than the wavelength, and a value for a range is a mean over photon energy.", "r²SCAN puts the filled d bands of Ag too high, so any transitions from them begin too low, in a true metal by some tenths of an eV.", "The lowest plasmon is taken as the first energy at which ε₁ rises through zero with an ε₂ under 2, or under 5 if that zero is sharp. The strongest peak of energy loss can lie far higher. Over 8 eV ε₁ often grazes zero, so the plasmon can be many eV wide, and another zero could have counted. Its energy hasn't been tested against measurement."], "caution": "The crystal's structure or ground state is in some doubt; see the notes after the results.", "values": {"unscreened_plasma_energy_of_free_electrons_eV": 7.03, "least_unscreened_plasma_energy_over_polarisations_eV": 6.79, "polarisation_of_plasmon_and_onset": "none, as they are those of the mean ε", "lowest_plasmon_eV": 8.76, "interband_onset_eV": null, "reflectance_percent": {"450 nm": 77, "550 nm": 71, "633 nm": 67, "650 nm": 67}, "permittivity_at_633_nm": {"ε1": -12, "ε2": 26}, "interband_ε2": {"0.5 eV": 52, "0.75 eV": 22, "1 eV": 18, "1.25 eV": 16, "1.5 eV": 20, "2 eV": 25, "3 eV": 8.0, "5 eV": 1.8}, "plasmonic_quality_−ε1/ε2_at_633_nm": 0.44, "colour_CIELAB": {"L*": 87, "a*": -1, "b*": -5, "C*": 5}, "sunlight_absorbed_by_an_opaque_piece_percent": 25, "daylight_through_a_10_nm_film_percent": 15, "width_of_hyperbolic_range_eV": 0.0, "absorption_of_a_small_sphere_in_water_um2_per_um3": {"400 to 700 nm": 10, "700 to 1350 nm": 4.4}, "mean_interband_ε2_from_800_to_2500_nm": 22}, "structure": {"cell": {"a": 4.705, "b": 14.149, "c": 6.684}, "sites": [["Mg", "2a", 0, 0, 0], ["Mg", "2d", 0, 0, 0.5], ["Mg", "4i", 0, 0.3337, 0], ["Ag", "4l", 0, 0.5, 0.2369], ["Ag", "8n", 0, 0.1661, 0.2399], ["In", "4j", 0, 0.3373, 0.5]], "relaxed_in": "r²SCAN", "starting_structure": "a calculated one from the Alexandria database"}, "ground_state": {"method": "r²SCAN", "program": "dft", "energy_above_hull_meV_per_atom": 13, "magnetic_order": "none"}, "notes_on_the_results": {"notes": ["The free electrons' plasma energy is 7.03 eV (7.3 along a, 7.0 along b and 6.8 along c). With the transitions between bands, the lowest plasmon lies at 8.76 eV, where the mean ε₁ rises through zero and ε₂, with the free electrons' part, is 1.4.", "Up to 8 eV, the mean ε₂ of the transitions between bands has a local peak of 26 at 1.9 eV. It is already over 1 at 0.3 eV, the lowest energy that is looked at, so no onset is given. A clear window, in which it stays under 1 just above the plasmon, is looked for only where the plasmon lies under 5 eV.", "At 633 nm, depending on the polarisation, it reflects 66% along a, 69% along b and 66% along c, a contrast of 3 points.", "Between 0.5 and 5 eV, a small sphere of it in water absorbs with its most prominent peak at 4.90 eV, where its cross-section for each volume is 273 μm² per μm³ and ε is −3.5 + 1.9i for the polarisation that absorbs most. The sphere's plasmon needs ε₁ near −3.5 and a small ε₂.", "The remaining notes are on the crystal's structure and ground state.", "Another structure of this formula, one built by analogy with a form of Y₃Mg₂In, in space group P-3m1, lies 12 meV per atom below the crystal."]}, "run_times": {"this_property": ["r²SCAN single point with independent-particle optics (12 atoms, 270 k-points, 135-point k-mesh for the optics, 157 bands, k·p interpolation between the k-points): 1.7 min on 4 vCPUs (AMD EPYC)."]}}